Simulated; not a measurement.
{"formula": "HfMnFe4", "space_group": "F-43m", "property": "orbital make-up of the electronic states", "method": {"name": "r²SCAN, with Löwdin's projections of the states", "program": "our DFT code", "known_error": "In our tests on 61 crystals, our DFT code and VASP agreed within 0.05 eV on a centre and 1 point on a share nine times in ten, but another choice of orbitals often changes a share by 10 to 60% of itself, and typically moves a centre by 0.1 eV, or by 0.3 for an early metal's d and 0.7 for a metal's p."}, "notes": ["Our DFT code projects the states on free atoms' orbitals, made orthogonal by Löwdin's method, and our own script averages over energy, so counts and shares are approximate.", "A shell's centre is the mean energy of the middle 80% of its filled states, over all its element's atoms, and its marks are the means around their 10% and 90% points. Its count includes its share of the bonds, so a formally empty shell has one too.", "Energies are from the Fermi level, and states are counted down to −12 eV, or −17 for Hf 5d. A shell may have gaps between its marks, so its centre is a mean and needn't be a level. Weight in a distant band can pull a mark far out, and the centre too.", "Densities of states are of both spins, and are converged to about 5%, except beside narrow peaks and in dips. Those at the Fermi level are averaged over about 0.1 eV, so beside a steep edge they take in its tail.", "The rest of the states lies in shells that aren't named, such as most elements' outer s, or in no orbital, as between the atoms. Most metals' empty p shells aren't projected on, so their neighbours' counts and shares take in part of that weight.", "These states are calculated without spin–orbit coupling, which would split Hf 5d.", "The remaining notes are on the crystal's structure and ground state.", "r²SCAN puts the magnetic metals Cr, Fe and Co too low in energy beside many of their compounds, so one that has been made can seem unstable, most of all where that element is among its competing phases.", "r²SCAN can give a metal moments that are too large, or that the real one lacks, and can choose the wrong order."], "values": {"filled_shells": {"Hf 5d": {"electrons_per_atom": 3.3, "centre_eV": -1.99, "lower_mark_eV": -4.3, "upper_mark_eV": -0.3}, "Mn 3d": {"electrons_per_atom": 5.7, "centre_eV": -1.9, "lower_mark_eV": -3.6, "upper_mark_eV": -0.5}, "Fe 3d": {"electrons_per_atom": 6.8, "centre_eV": -1.98, "lower_mark_eV": -3.9, "upper_mark_eV": -0.5}}, "states_at_the_fermi_level_per_eV_per_atom": 0.61, "mean_states_per_eV_per_atom_in_ranges_from_the_fermi_level": {"−1.5 to 0 eV": 1.91, "−0.3 to 0 eV": 1.38, "0 to 0.3 eV": 0.31, "0 to 1.5 eV": 0.46}, "shares_at_the_fermi_level_percent": {"Fe 3d": 61, "Mn 3d": 13, "Hf 5d": 11, "the rest": 15}, "states_at_the_fermi_level_per_eV_per_atom_of_its_element": {"Hf 5d": 0.39, "Mn 3d": 0.47, "Fe 3d": 0.56}}, "structure": {"cell": {"a": 6.848}, "sites": [["Hf", "4a", 0, 0, 0], ["Mn", "4c", 0.25, 0.25, 0.25], ["Fe", "16e", 0.6243, 0.6243, 0.6243]], "relaxed_in": "r²SCAN", "starting_structure": "a calculated one from the Alexandria database"}, "ground_state": {"method": "r²SCAN", "program": "our DFT code", "energy_above_hull_meV_per_atom": 9, "magnetic_order": "ferrimagnetic"}, "notes_on_the_results": {"notes": ["Within 1.5 eV of the Fermi level the density of states, per eV and atom and averaged over about 0.1 eV, is highest (2.52) at −1.25 eV. It stays above half of that from −1.88 to −0.12 eV, which reaches beyond those 1.5 eV. Within 1.5 eV of the Fermi level it is lowest (0.22) at +0.30 eV."]}, "run_times": {"this_property": ["Our DFT code, r²SCAN single point with density of states (6 atoms, 9×9×9 k-mesh, 17×17×17 k-mesh for the density of states, spin-polarised): 84 s on 4 vCPUs (AMD EPYC)."]}}